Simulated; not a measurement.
{"formula": "Rb2PbNpBr8", "space_group": "P2/m", "property": "magnetic ground state among collinear orders", "method": {"name": "r²SCAN+U (U = 1 eV on Np)", "program": "dft", "known_error": "Our tests don't give its error for the magnetic order of a compound of Np or Pu, and it can choose the wrong order, or give one to a crystal that really has none."}, "notes": ["The moments are spins alone, and a site's is that within a sphere whose radius is about 0.4 of its atom's shortest bond.", "A label such as Br2 counts that element's sites, in the structure's order.", "The values with spin–orbit coupling rest on a further run, with no atom moved and the spins started along c. All the others leave it out. A small change in an actinide's spin doesn't show that the coupling matters little.", "The moments on neptunium are the spins alone, without the orbital moment, which opposes the spin and is usually as large or larger. The real moments on neptunium, and their order, may be quite different, or they may vanish."], "caution": "Some of these results are doubtful; see the notes after them.", "structure": {"cell": {"a": 6.722, "b": 9.106, "c": 8.133, "beta": 90.08}, "sites": [["Rb", "2i", 0, 0.2489, 0], ["Pb", "1g", 0.5, 0, 0.5], ["Np", "1h", 0.5, 0.5, 0.5], ["Br", "2m", 0.2657, 0, 0.198], ["Br", "2n", 0.2926, 0.5, 0.2082], ["Br", "4o", 0.2578, 0.2756, 0.6219]], "relaxed_in": "r²SCAN+U (U = 1 eV on Np)", "starting_structure": "a calculated one from the Alexandria database"}, "values": {"magnetic_order": "ferromagnetic", "kind_of_order_is_decided_in_this_method": false, "net_moment_μB_per_formula_unit": 3.0, "magnetisation_T": 0.07, "site_moments_μB": {"Np": 2.99, "Br2": -0.03}, "with_spin_orbit": {"sizes_of_spin_moments_μB": {"Np": 2.84}, "net_spin_moment_μB_per_formula_unit": 2.88}, "without_it_on_the_same_k_points": {"sizes_of_spin_moments_μB": {"Np": 2.98}, "net_spin_moment_μB_per_formula_unit": 3.0}, "list_of_orders": [{"order": "spins opposed in all of the Np–Np pairs at 6.72 Å, all at 8.13 Å and none at 9.11 Å", "energy_meV_per_magnetic_atom": -0.1}, {"order": "spins opposed in all of the Np–Np pairs at 6.72 Å, none at 8.13 Å and none at 9.11 Å", "energy_meV_per_magnetic_atom": 0.0}, {"order": "spins opposed in all of the Np–Np pairs at 6.72 Å, all at 8.13 Å and all at 9.11 Å", "energy_meV_per_magnetic_atom": 0.0}, {"order": "parallel spins", "energy_meV_per_magnetic_atom": 0}]}, "ground_state": {"method": "r²SCAN+U", "program": "dft", "energy_above_hull_meV_per_atom": 78}, "notes_on_the_results": {"notes": ["By their coarse meshes of k-points, the list's energies can be several meV off.", "The lowest orders that were compared lie within 1 meV per magnetic atom of each other, so in this method the crystal would order only below about 10 K, if at all, unless other pairs of spins couple more strongly.", "The magnetic order is undecided, since the lowest states are too close to rank with confidence. One of them has opposed spins and no net moment, and the values are for another.", "No state is clearly lower than this one, of those found from nine collinear starts. The list's distances and energies, per Np, are from rougher runs with fewer k-points, on the structure relaxed from parallel spins. With the full k-points, and relaxed only where that promised a gain, the best other state lies 0.1 meV per Np lower. That is so slight that parallel spins are shown by convention. The list leaves out further states, from 0.0 up.", "The electrons with a U may settle in several states, and this is the lowest that a search found in this cell."]}}